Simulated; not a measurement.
{"material": "A free film of tetragonal (P4₂/nmc) ZrO2 with (101) faces, 5 layers of cations thick, at its crystal's own lattice, with 4 × (HF taken up) on each face of the cell", "series": ["A free film of tetragonal (P4₂/nmc) ZrO2 with (101) faces, 5 layers of cations thick, at its crystal's own lattice, with both faces ended alike. What changes is the ending.", "A free film of a compound in the phase tetragonal (P4₂/nmc) with (101) faces, 5 layers of cations thick, at its crystal's own lattice, with 4 × (HF taken up) on each face of the cell. What changes is the compound.", "A free film of ZrO2 with faces that come from the fluorite cube's {111}, 5 layers of cations thick, at its crystal's own lattice, with 4 × (HF taken up) on each face of the cell. What changes is the phase and its face.", "A free film of tetragonal (P4₂/nmc) ZrO2 with (101) faces, 5 layers of cations thick, at its crystal's own lattice, with n × (HF taken up) on each face of the cell. What changes is the number n."], "method": "Plane-wave PAW DFT in VASP 6.6.1, with static nuclei and a 600 eV cutoff, on a neutral periodic film of Zr20O40F8H8 with 14 Å of vacuum and a dipole correction. It was cut from the crystal's r²SCAN+rVV10 structure (indexed on a cell of 3.595, 3.595 and 5.204 Å at 90.0°, 90.0° and 90.0°), with a face of 7.189 × 7.275 Å at 60.4°. Energies are on a 1×2 k-mesh that is shifted off Γ. Levels are on a 2×2 one with Γ, which can miss a band's edge, and so are HSE06's energies, as differences from r²SCAN+rVV10's. One-shot HSE06 is HSE06's energy and levels on r²SCAN+rVV10's orbitals, without self-consistency. There is no vibrational energy, substrate or electrode. The learned potential PET-MAD, with an electrostatic term of ours, relaxed 725 arrangements of a face on 1 cut of the crystal, with the inside held, and then 48 whole films. It also relaxed 9 starts made from the forms that like films take at another thickness or strain, in a smaller cell or in a like compound. With steps from PET-MAD, r²SCAN+rVV10 relaxed 6 structures, and this is the lowest that keeps the phase. The others ended +0.06, +0.13, +0.46, +0.60 and +0.73 eV from it. No larger cell was searched, and no other phase unless this film or a like one fell into it. Every atom was free, with no symmetry. The other functionals' values are single points on that structure and on its crystal's. By our own marks, a film keeps its phase if at most a twentieth of its middle layers' bonds break, as few are new, and as vectors they lie within 0.3 Å of the crystal's on average, and keep 40% of the differences between their lengths. A bond that moves by over 1.2 Å counts as broken.", "known_errors": ["We have no measured energy for this sort of ending.", "The crystals' ionisation energies in HSE06, one-shot or self-consistent, against 9 from photoemission on oxides and GaN: 7% off on average (our mark is 10%), and 3 are too large in size; the changes between them are 71% off (mark 50%), and 24 of 27 go the right way. This missed our marks.", "A search with twice the effort, from another seed, found a lower form, by over 0.02 J/m², in 3 of 34 films with an ending or moved ions that keep their phase. The largest gain was 0.09 J/m², or 8% of their mean surface energy.", "The records give the forms so found, but a film with no such start may have missed as much.", "With hydrogen on the faces, the levels depend on which of several nearly tied arrangements is lowest. In 33 of our first 94 watered films with several forms, those within 0.1 eV of each other differed by over 0.5 eV in the vacuum's step, and by up to 1.9 eV, or 30% of an ionisation energy.", "In PBEsol, Quantum ESPRESSO's energies for each area differ from VASP's by 1.1% on average, in 82 of our bare films.", "On average over the 319 of our bare ZrO2 films that had both, one-shot HSE06 differs from self-consistent HSE06 by 0.2% in the energy for each area, +0.05 eV (+0.6%) in the ionisation energy and +0.12 eV (+2.4%) in the gap."], "thickness_at_the_crystal's_density_nm": 1.48, "r²SCAN+rVV10_phase": "Of the 64 bonds that its middle has as cut, it has broken 0, and it has made 0 new. As vectors they lie 0.04 Å from the crystal's, and have 105% of the differences between their lengths. The coordination there is 6.5. So it keeps its phase.", "energies": {"about": "The film's energy over that of its crystal and the gases, for the area of its two faces, so it's their mean. The cell takes up 8 HF, as free molecules at 0 K.", "surface_energy_J_per_m2": {"r²SCAN+rVV10": -0.934, "r²SCAN": -1.018, "PBEsol": -0.908, "LDA": -1.14, "one-shot HSE06": -0.874}, "the_compound's_usual_phase": "monoclinic (P2₁/c)", "the_film's_energy_over_that_phase's_crystal_and_the_gases_meV_per_cation": {"r²SCAN+rVV10": -204.2, "r²SCAN": -209.1, "PBEsol": -179.1, "LDA": -268.8, "one-shot HSE06": -151.5}, "its_own_crystal's_part_of_that_meV_per_cation": {"r²SCAN+rVV10": 60.9, "r²SCAN": 79.8, "PBEsol": 78.7, "LDA": 54.7, "one-shot HSE06": 96.6}, "coverage": "8.80 × (HF taken up) per nm²", "energy_of_the_change_from_the_bare_film_eV": {"for": "each (HF taken up)", "r²SCAN+rVV10": -1.699, "r²SCAN": -1.601, "PBEsol": -1.49, "LDA": -1.81, "one-shot HSE06": -1.443, "methods_agree_on_the_sign": "yes"}}, "r²SCAN+rVV10_stress": {"about": "The film's stress beyond its crystal's, as the mean of its two faces. It's positive where a face would shrink, and x is along the cell's first axis.", "surface_stress_N_per_m": {"xx": -2.22, "yy": 0.31, "xy": 0.0}}, "levels_eV": {"the_top's_vacuum_over_the_bottom's": {"r²SCAN+rVV10": -0.01, "r²SCAN": -0.01, "PBEsol": -0.01, "LDA": -0.01}, "about_the_edges": "Against the vacuum beside each face. The film's own edges are its last filled and first empty levels, wherever in the film they lie. The crystal's edges are those of the bulk, placed by the mean potential at the middle layers' cations, so they leave out surface states and confinement.", "the_film's_own_edges": {"r²SCAN+rVV10": {"top": {"ionisation_energy": 7.47, "electron_affinity": 2.69}, "bottom": {"ionisation_energy": 7.47, "electron_affinity": 2.69}, "gap": 4.78}, "one-shot HSE06": {"top": {"ionisation_energy": 8.21, "electron_affinity": 2.2}, "bottom": {"ionisation_energy": 8.21, "electron_affinity": 2.2}, "gap": 6.01}}, "the_crystal's_edges": {"r²SCAN+rVV10": {"top": {"ionisation_energy": 7.41, "electron_affinity": 2.82}, "bottom": {"ionisation_energy": 7.41, "electron_affinity": 2.83}, "gap": 4.59}, "one-shot HSE06": {"top": {"ionisation_energy": 8.12, "electron_affinity": 2.33}, "bottom": {"ionisation_energy": 8.13, "electron_affinity": 2.34}, "gap": 5.79}}, "change_in_the_crystal's_ionisation_energy_from_the_bare_film_as_the_faces'_mean": {"r²SCAN+rVV10": -0.17, "one-shot HSE06": -0.17, "methods_agree_on_the_sign": "yes"}}, "r²SCAN+rVV10_structure": {"about": "Coordinations are Hoppe's effective ones, with their weighted bond lengths. An anion's charge is Bader's, with its hydrogens'. A face's anions are those down to 1.2 Å under its outer layer of cations.", "space_group_within_0.05_A": "P2_1", "its_cut_leaves_two_like_faces": true, "the_crystal": {"coordination": 6.7, "bond_A": 2.156, "bader_charge_e": 2.69, "anions": ["8 O on 4 cations at 2.23 Å, -1.34 e"]}, "layers_of_cations_from_the_top": {"coordination": [5.9, 6.5, 6.5, 6.5, 6.0], "bond_A": [2.1, 2.153, 2.152, 2.153, 2.1], "bader_charge_e": [2.71, 2.69, 2.69, 2.69, 2.71]}, "spacings_between_them_A": [2.969, 2.97, 2.97, 2.969], "their_changes_from_the_crystal's_percent": [0.4, 0.4, 0.4, 0.4], "each_face's_anions_and_any_foreign_ones_inside": {"top": ["2 F on 1 cation at 2.00 Å, -0.74 e", "2 F on 2 cations at 2.23 Å, -0.79 e", "2 O on 3 cations at 2.08 Å, -1.29 e", "4 O on 4 cations at 2.24 Å, -1.33 e", "2 OH2 on 1 cation at 2.38 Å, +0.03 e"], "bottom": ["2 F on 1 cation at 2.00 Å, -0.74 e", "2 F on 2 cations at 2.23 Å, -0.79 e", "2 O on 3 cations at 2.08 Å, -1.29 e", "4 O on 4 cations at 2.24 Å, -1.33 e", "2 OH2 on 1 cation at 2.38 Å, +0.04 e"]}, "cell_A": [[7.189, 0.0, 0.0], [3.595, 6.325, 0.0], [0.0, 0.0, 31.1]], "fractional_positions": {"H": "0.8112 0.0803 0.7752; 0.3111 0.0808 0.7752; 0.5685 0.1870 0.7651; 0.0683 0.1871 0.7650; 0.6786 0.4670 0.2348; 0.1786 0.4670 0.2348; 0.8160 0.5722 0.2248; 0.3160 0.5722 0.2248", "O": "0.7043 0.0530 0.7628; 0.2043 0.0533 0.7628; 0.9523 0.0807 0.7001; 0.4523 0.0807 0.7001; 0.0841 0.3187 0.6714; 0.5841 0.3188 0.6714; 0.1501 0.7214 0.6631; 0.6501 0.7214 0.6631; 0.2712 0.9634 0.6241; 0.7712 0.9634 0.6241; 0.3005 0.3910 0.6132; 0.8005 0.3910 0.6132; 0.4370 0.6230 0.5767; 0.9371 0.6230 0.5767; 0.4773 0.0489 0.5665; 0.9773 0.0489 0.5665; 0.6089 0.2829 0.5285; 0.1089 0.2829 0.5285; 0.6432 0.7113 0.5188; 0.1432 0.7113 0.5188; 0.7776 0.9426 0.4810; 0.2776 0.9426 0.4810; 0.8148 0.3711 0.4713; 0.3148 0.3711 0.4713; 0.9490 0.6051 0.4333; 0.4490 0.6051 0.4333; 0.9832 0.0310 0.4232; 0.4832 0.0310 0.4232; 0.1148 0.2630 0.3866; 0.6148 0.2630 0.3866; 0.6574 0.6907 0.3757; 0.1574 0.6907 0.3757; 0.2940 0.9326 0.3367; 0.7940 0.9326 0.3367; 0.3263 0.3353 0.3284; 0.8263 0.3353 0.3284; 0.4564 0.5734 0.2998; 0.9564 0.5734 0.2998; 0.6812 0.6006 0.2371; 0.1813 0.6006 0.2371", "F": "0.8217 0.3913 0.7558; 0.3218 0.3913 0.7558; 0.9384 0.6544 0.7217; 0.4384 0.6545 0.7217; 0.5150 0.0000 0.2782; 0.0150 0.0000 0.2782; 0.6356 0.2630 0.2441; 0.1356 0.2630 0.2441", "Zr": "0.7775 0.4279 0.6923; 0.2775 0.4278 0.6923; 0.2677 0.9453 0.6895; 0.7677 0.9452 0.6895; 0.1223 0.7536 0.5964; 0.6223 0.7535 0.5964; 0.6160 0.2596 0.5944; 0.1160 0.2596 0.5944; 0.4616 0.0747 0.5004; 0.9616 0.0747 0.5004; 0.9593 0.5794 0.4994; 0.4593 0.5794 0.4994; 0.7989 0.3944 0.4054; 0.2989 0.3944 0.4054; 0.2989 0.9005 0.4035; 0.7989 0.9005 0.4035; 0.6363 0.7091 0.3104; 0.1363 0.7090 0.3104; 0.6288 0.2263 0.3076; 0.1288 0.2263 0.3076"}}, "run_times": ["a crystal's r²SCAN+rVV10 relaxation in VASP, with steps from PET-MAD, 2 runs (12 atoms): 274 to 305 s each on 16 vCPUs (AMD EPYC).", "a search of the faces with the learned potential PET-MAD, 5 runs (60 to 76 atoms): 182 to 672 s each on 16 vCPUs (AMD EPYC, Intel Xeon).", "a film's r²SCAN+rVV10 relaxation in VASP, with steps from PET-MAD, 8 runs (60 to 76 atoms): 1,046 to 1,610 s each on 16 vCPUs (AMD EPYC, Intel Xeon).", "relaxations with the learned potential PET-MAD, 5 runs (60 to 76 atoms): 50 to 136 s each on 8 vCPUs (AMD EPYC, Intel Xeon).", "a film's single points in VASP, in r²SCAN+rVV10, r²SCAN, PBEsol and the LDA, with Bader's charges by critic2, 2 runs (60 to 76 atoms): 1,473 to 2,097 s each on 16 vCPUs (AMD EPYC, Intel Xeon).", "a film's one-shot HSE06 single point in VASP, after one in r²SCAN+rVV10 (76 atoms): 1,442 s on 32 vCPUs (AMD EPYC).", "a crystal's single points in VASP, in r²SCAN+rVV10, r²SCAN, PBEsol and the LDA, with Bader's charges by critic2 (12 atoms): 263 s on 8 vCPUs (AMD EPYC).", "a crystal's one-shot HSE06 single point in VASP, after one in r²SCAN+rVV10, 3 runs (12 atoms): 183 to 312 s each on 8 vCPUs (AMD EPYC).", "a crystal's single points in VASP, in r²SCAN+rVV10, r²SCAN, PBEsol and the LDA, with Bader's charges by critic2, 2 runs (12 atoms): 155 to 179 s each on 16 vCPUs (AMD EPYC).", "a film's one-shot HSE06 single point in VASP, after one in r²SCAN+rVV10 (60 atoms): 1,284 s on 16 vCPUs (AMD EPYC).", "a molecule's r²SCAN+rVV10 relaxation in VASP, and its single points in the other functionals (2 atoms): 496 s on 16 vCPUs (AMD EPYC)."]}